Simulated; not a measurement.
{"formula": "AgAuF7", "space_group": "Pnma", "property": "refractive index and optical absorption", "method": {"name": "r²SCAN by independent particles, moved to HSE06's gap, without excitons, local fields, phonons or spin–orbit coupling", "program": "dft", "known_error": "We have no test on magnets, and in our tests on 54 other crystals with direct gaps over 1.2 eV, it missed the refractive index measured below the gap by 3% on average."}, "notes": ["The onsets share the error of HSE06's gap. We have no test on such magnets, and in our tests on 44 magnetic insulators of 3d metals HSE06 missed the measured gap by 0.7 eV on average.", "Coordinates of k are in the reciprocal axes of the conventional cell.", "The remaining notes are on the crystal's structure and ground state.", "r²SCAN can choose the wrong magnetic order, or give one to a crystal that really has none."], "caution": "Some of these results are doubtful; see the notes after them.", "values": {"refractive_index_at_long_wavelengths": 1.96, "electronic_permittivity": 3.83, "refractive_index_at_589_nm": 2.18, "refractive_index_at_589_nm_by_polarisation": {"along a": 2.65, "along b": 1.88, "along c": 1.91}, "birefringence_at_long_wavelengths": 0.414, "birefringence_at_589_nm": 0.768, "abbe_number": 2.8, "onset_of_direct_absorption_at_1_per_μm_eV": 2.76, "onset_above_band_gap_eV": 0.06, "onset_of_direct_absorption_at_10_per_μm_eV": 2.76, "direct_absorption_at_589_nm_per_μm": 0, "efficiency_of_an_ideal_solar_cell_0.5_μm_thick_by_direct_absorption_percent": 7.4}, "structure": {"cell": {"a": 7.697, "b": 7.164, "c": 10.118}, "sites": [["Ag", "4c", 0.136, 0.25, 0.2417], ["Au", "4c", 0.3078, 0.25, 0.556], ["F", "4c", 0.0371, 0.25, 0.0236], ["F", "4c", 0.0845, 0.25, 0.6331], ["F", "4c", 0.3895, 0.25, 0.1892], ["F", "8d", 0.1179, 0.5648, 0.1804], ["F", "8d", 0.2322, 0.0691, 0.4286]], "relaxed_in": "r²SCAN", "starting_structure": "a calculated one from the Materials Project"}, "ground_state": {"method": "r²SCAN", "program": "dft", "energy_above_hull_meV_per_atom": 0, "magnetic_order": "antiferromagnetic"}, "notes_on_the_results": {"notes": ["Every transition is moved up by 1.79 eV, which makes the least direct gap 2.76 eV, as in HSE06. The band gap in HSE06 is 2.70 eV, and without phonons nothing is absorbed between the two.", "The transition across r²SCAN's least direct gap, at a point near k = (0.5, 0.3, 0.13), is weak: its Kane energy 2|p|²/m is 0.47 eV, as a mean over polarisations (1.4 along a, 0.01 along b and 0.01 along c). That is summed over the 2 transitions within about 0.03 eV of the lowest. No transition at that point up to 3.0 eV higher has a mean Kane energy of 1 eV. But absorption is strong just above that gap, so the transition across the least direct gap doesn't describe the edge.", "The polarisations' onsets lie close together: their spread, from where one reaches 1 per μm to where all do, is 0.01 eV.", "Up to 10 eV, the mean ε₂, smoothed, has 5 peaks, of which the lowest in energy and the most prominent are 7.2 at 2.8 eV, 3.0 at 4.3 eV, 3.1 at 6.4 eV and 6.6 at 8.0 eV.", "Sunlight (AM1.5G) offers 4.0 mA/cm² above the band gap of 2.70 eV, of which a film 500 nm thick on a mirror, with no reflection at its front, absorbs 3.4 by direct transitions. With only the radiative loss of a perfect absorber with that gap, a film's efficiency would be 7.4%. That is as uncertain as the absorption near the edge.", "The shift exceeds the gap that it corrects, so the strength of the absorption near the edge is uncertain. Where that absorption is strong, the index is uncertain too, even at long wavelengths. In a magnet one shift for all transitions is crude, and those within an ion's own shell, which colour many such crystals, are missing. If p, d or f levels of Au form a band edge, spin–orbit coupling mixes them, which can brighten a weak or forbidden transition, though not one that parity forbids.", "The remaining notes are on the crystal's structure and ground state.", "Without a U, the gap in r²SCAN of a compound with moments on an open d shell can be several times too narrow."]}, "run_times": {"this_property": ["HSE06 single point with band energies (36 atoms, 18 k-points, bands at 9 k-points, spin-polarised): 1.8 min on 32 vCPUs (AMD EPYC).", "r²SCAN single point with independent-particle optics, 2 runs (36 atoms, 72 k-points, spin-polarised): 2.0 min (1 k-point for the optics, 47 empty bands) and 60 min (115 empty bands) on 16 vCPUs (AMD EPYC).", "Together these used 17 vCPU-hours."]}}